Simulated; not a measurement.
{"formula": "InSe", "space_group": "R3m", "property": "second-order optical susceptibility", "method": {"name": "r²SCAN perturbation theory to third order, for the electrons at low frequency with the ions held, on the structure from r²SCAN+rVV10", "program": "The DFT code, with our own scripts for the figures over directions", "known_error": "In our tests on CdTe, ZnGeP₂, GaAs and ZnO, whose gaps in r²SCAN are under 1.5 eV, the largest entries were 1.2, 1.2, 1.35 and 3.2 times those measured with infrared light (ZnO's by Zu et al., arXiv:2304.14532), and a smaller entry was far rougher."}, "notes": ["The response has local fields but no excitons, and keeps r²SCAN's own gap, which is about 0.8 eV on its k-mesh, though a mesh can miss the band edges.", "d is half of χ⁽²⁾, in Voigt's notation with x along a and z along c. Symmetry, and Kleinman's at low frequency, gives the entries that aren't listed, and all change sign in the inverted crystal.", "A powder's d is Kurtz and Perry's root mean square over orientations, which ignores phase matching. The largest d is a size, without its sign.", "Miller's ratio is the powder's d over the cube of the mean linear susceptibility.", "A direction in square brackets is a lattice vector's."], "caution": "Some of these results are doubtful; see the notes after them.", "structure": {"cell": {"a": 4.019, "c": 25.252}, "sites": [["In", "3a", 0, 0, 0], ["In", "3a", 0, 0, 0.1103], ["Se", "3a", 0, 0, 0.2832], ["Se", "3a", 0, 0, 0.4938]], "relaxed_in": "r²SCAN+rVV10", "starting_structure": "a calculated one from the Materials Project"}, "values": {"powder_d_pm_per_V": 27.2, "largest_d_with_pump_and_harmonic_polarised_alike_pm_per_V": 38.6, "light_polarised_for_that_d": "along [1 −1 0]", "d_pm_per_V": {"d22": 38.6, "d33": 12.9, "d31": 0.3}, "refractive_indices_for_light_polarised": {"across c": 2.71, "along c": 2.643}, "miller_ratio_pm_per_V": 0.113}, "ground_state": {"method": "r²SCAN+rVV10", "program": "dft", "energy_above_hull_meV_per_atom": 0, "magnetic_order": "none"}, "notes_on_the_results": {"notes": ["The k-points, the basis and the real-space grids leave an error of up to about 7% of the largest entry of χ⁽²⁾. That is the program's own bound, whose part from the k-points was 2 to 25 times the true error in our tests.", "The remaining notes are on the crystal's structure and ground state.", "At its size, the gap in r²SCAN+rVV10 is typically 20 to 40% too narrow, by our tests, and can be under half the real one."]}, "run_times": {"this_property": ["r²SCAN DFPT Raman tensors and χ⁽²⁾ with their ground state (4 atoms, 6×6×6 k-mesh, 10×10×10 k-mesh for the field's response in a reduced basis): 16 min on 16 vCPUs (Intel Xeon)."]}}